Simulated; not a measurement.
{"formula": "AgPtScO4", "space_group": "Imma", "property": "relaxed structure and formation energy", "method": {"name": "r²SCAN", "program": "our DFT code", "known_error": "On oxides and halides in our tests, it missed measured formation enthalpies by 0.07 eV per atom and volumes by 1% on average. Its competing phases and elements may have used any of our builds. Put on one zero, their energies agreed within 0.13 meV per atom in nine of ten, but about one magnetic run in fifty ended in another state."}, "notes": ["A learned potential took the relaxation's first steps, and DFT finished it. No distortion of lower symmetry was looked for, except any that an order of spins or orbitals brings, so the crystal may be unstable against one.", "The values with spin–orbit coupling rest on a further run, with no atom moved. All the others leave it out. In our tests on six compounds, our DFT code and VASP differed by 0.01 eV per atom on average in the coupling's effect on the formation energy.", "The hull is built from a list of measured and predicted phases of these elements, in the same method. Most of those were relaxed by a learned potential and then loosely by DFT, which in a few left the potential's cell as it was.", "In our tests the cohesive energies of 22 transition metals missed by 0.4 eV per atom on average, and a compound carries its elements' errors in proportion.", "A label such as O1 counts that element's sites, in the structure's order.", "Our list of phases has no other structure of this formula, so none was compared.", "r²SCAN puts Cu's and Ag's filled d levels too high, so such a compound's gap is typically 0.8 to 1.5 eV too narrow, and can close."], "structure": {"cell": {"a": 6.351, "b": 6.472, "c": 8.838}, "sites": [["Ag", "4e", 0, 0.25, 0.6264], ["Pt", "4c", 0.25, 0.25, 0.25], ["Sc", "4a", 0, 0, 0], ["O", "8h", 0, 0.0513, 0.2405], ["O", "8i", 0.2114, 0.25, 0.0199]], "relaxed_in": "r²SCAN", "before_relaxation": {"source": "a calculated one from the Alexandria database", "space_group": "Imma", "cell": {"a": 6.448, "b": 6.524, "c": 8.952}, "sites": [["Ag", "4e", 0, 0.25, 0.6225], ["Pt", "4c", 0.25, 0.25, 0.25], ["Sc", "4a", 0, 0, 0], ["O", "8h", 0, 0.05, 0.24], ["O", "8i", 0.2101, 0.25, 0.0197]]}}, "values": {"formation_energy_eV_per_atom": -1.631, "energy_above_hull_meV_per_atom": 91, "cohesive_energy_eV_per_atom": 5.05, "band_gap_eV": 1.29, "gap_is_direct": false, "least_direct_gap_eV": 1.32, "density_g_per_cm3": 7.53, "volume_Å3_per_atom": 12.97, "magnetic_order": "none", "formation_energy_with_spin_orbit_eV_per_atom": -1.644, "band_gap_with_spin_orbit_eV": 1.34, "least_direct_gap_with_spin_orbit_eV": 1.34, "dimensions_of_bonding": 3, "is_polar": false, "nearest_neighbours_Å": {"Pt–O": 2.05, "Sc–O": 2.11, "Ag–O": 2.24}, "neighbours": {"Ag": "4 O (2 at 2.24 and 2 at 2.28 Å) [AgO₄ tetrahedron, angles 107 to 118°]", "Pt": "6 O at 2.05 Å [PtO₆ octahedron, angles 78 to 102°]", "Sc": "6 O (4 at 2.11 and 2 at 2.15 Å) [ScO₆ octahedron, angles 78 to 102°]", "O1": "2 Pt at 2.05 Å, 1 Sc at 2.15 Å and 1 Ag at 2.28 Å", "O2": "1 Pt at 2.05 Å, 2 Sc at 2.11 Å and 1 Ag at 2.24 Å"}, "shortest_distances_of_other_pairs_Å": {"Pt–Sc": 3.17, "Pt–Pt": 3.18, "Sc–Sc": 3.24, "Ag–Sc": 3.68, "Ag–Pt": 3.69, "Ag–Ag": 3.85}, "lowest_mixture_of_other_formulas": [{"formula": "Pt2Sc2O7", "space_group": "Fd-3m", "share_of_atoms": 0.786, "formation_energy_eV_per_atom": -2.151, "structure_is_from": "the Materials Project"}, {"formula": "Ag2O", "space_group": "Pn-3m", "share_of_atoms": 0.214, "formation_energy_eV_per_atom": -0.148, "structure_is_from": "the Materials Project"}], "energy_above_that_mixture_meV_per_atom": 91}, "notes_on_the_results": {"notes": ["Through its 4 O, Ag shares corners with 6 Pt and 6 Sc. Through its 6 O, Pt shares edges with 2 Pt and 4 Sc, and corners with 6 Ag. Through its 6 O, Sc shares edges with 4 Pt and 2 Sc, and corners with 6 Ag.", "The formation energy is relative to fcc Ag, fcc Pt, hcp Sc (ferromagnetic in r²SCAN, unlike the real metal; the moments lower that metal by about 40 meV per Sc atom) and O₂ molecules.", "No lower state came from starting with parallel or opposed spins.", "The band gap is indirect, from the zone-boundary point k = (0, 0.5, 0.5) to the zone-boundary point k = (0, 0, 1). The least direct gap lies at the zone-boundary point k = (0, 0, 1). Here k is in the reciprocal axes of the conventional cell."]}, "run_times": {"relaxation_and_ground_state": ["The learned potential PET-MAD, first guess at the structure, which DFT may not use (14 atoms): 14 s on 4 vCPUs (AMD EPYC).", "Our DFT code, r²SCAN single point, 5 runs (14 atoms): from 7 s (45 k-points, light settings) to 14 s (192 k-points) on 4 vCPUs (AMD EPYC), summing to 54 s.", "Our DFT code, r²SCAN relaxation (14 atoms, 4×4×4 k-mesh, 6 steps): 15 s on 4 vCPUs (AMD EPYC).", "Our DFT code, r²SCAN single point with band energies, 3 runs (14 atoms, 4×4×4 k-mesh): from 10 s (bands at 15 k-points) to 16 s (bands at 76 k-points) on 4 vCPUs (AMD EPYC), summing to 37 s.", "Our DFT code, r²SCAN+SOC single point with band energies (14 atoms, 45 k-points, bands at 10 k-points): 9 s on 16 vCPUs (AMD EPYC).", "Together these used 10 vCPU-minutes."]}}